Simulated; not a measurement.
{"formula": "Ba2Sr2Ag3", "space_group": "C2/m", "property": "Bader charges", "method": {"name": "r²SCAN, with Bader's analysis of the density", "program": "our DFT code", "known_error": "In our tests on over 100 crystals, our DFT code's and VASP's mean charges of an element differed by 0.01 e in the median, and by about 0.3 e at most, in perchlorates, where our DFT code's match a calculation with all the electrons."}, "notes": ["Sites are numbered by element in the order of the structure's list, and are given only where an element's atoms differ by 0.05 e or more.", "A Bader charge is not an oxidation state: in a salt it's usually smaller, and in an alloy it also counts how the atoms share the space.", "Our own script averages the atoms' charges, and gives any maximum of the density on a bond between two like atoms of a non-metal or metalloid to those atoms.", "Electrons between the atoms, as in an electride, count as an atom's unless the density has a maximum there."], "structure": {"cell": {"a": 16.321, "b": 4.687, "c": 7.583, "beta": 93.68}, "sites": [["Ba", "4i", 0.3649, 0, 0.8309], ["Sr", "4i", 0.1067, 0, 0.6638], ["Ag", "2a", 0, 0, 0], ["Ag", "4i", 0.26, 0, 0.4004]], "relaxed_in": "r²SCAN", "starting_structure": "a calculated one from the Alexandria database"}, "values": {"mean_charges_e": {"Ba": 1.11, "Sr": 0.99, "Ag": -1.4}, "charges_of_unlike_sites_e": {"Ag1": -1.68, "Ag2": -1.26}, "mean_basin_volumes_Å3": {"Ba": 37.4, "Sr": 35.3, "Ag": 48.0}}, "ground_state": {"method": "r²SCAN", "program": "our DFT code", "energy_above_hull_meV_per_atom": 74, "magnetic_order": "none"}, "run_times": {"this_property": ["Our DFT code, r²SCAN single point with Bader charges (7 atoms, 360 k-points): 13 s on 16 vCPUs (Intel Xeon)."]}}